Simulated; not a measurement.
{"formula": "Mg12In5Ga2", "space_group": "C2/m", "property": "relaxed structure and formation energy", "method": {"name": "r²SCAN", "program": "dft", "known_error": "On alloys and other crystals with few anions or none in our tests, it missed measured formation enthalpies by 0.05 eV per atom and volumes by 1.5% on average. Its competing phases and elements may have used any of our builds. Put on one zero, their energies agreed within 0.13 meV per atom in nine of ten, but about one magnetic run in fifty ended in another state."}, "notes": ["A learned potential took the relaxation's first steps, and DFT finished it. No distortion of lower symmetry was looked for, except any that an order of spins or orbitals brings, so the crystal may be unstable against one.", "The hull is built from a list of measured and predicted phases of these elements, in the same method. Most of those were relaxed by a learned potential and then loosely by DFT, which in a few left the potential's cell as it was.", "The states at the Fermi level are averaged over about 0.1 eV.", "A label such as Mg1 counts that element's sites, in the structure's order.", "The formation energy is relative to hcp Mg, tetragonal In and α-Ga.", "Our list of phases has no other structure of this formula, so none was compared."], "values": {"formation_energy_eV_per_atom": -0.069, "energy_above_hull_meV_per_atom": 76, "cohesive_energy_eV_per_atom": 2.08, "band_gap_eV": 0.0, "states_at_fermi_level_per_eV_per_atom": 0.33, "unenhanced_sommerfeld_coefficient_mJ_per_K2_per_mol_of_atoms": 0.78, "density_g_per_cm3": 3.92, "volume_Å3_per_atom": 22.41, "magnetic_order": "none", "dimensions_of_bonding": 3, "is_polar": false, "nearest_neighbours_Å": {"Mg–Ga": 2.85, "Mg–In": 2.94}, "neighbours": {"Mg1": "2 Ga at 2.87 Å, 5 In at 2.96 to 3.52 Å and 5 Mg (1 at 3.01, 2 at 3.02 and 2 at 3.30 Å) [distorted anticuboctahedron]", "Mg2": "2 Ga at 2.91 Å, 8 Mg at 3.14 to 3.39 Å and 4 In (1 at 3.60, 1 at 3.73 and 2 at 3.74 Å)", "Mg3": "1 Ga at 2.85 Å, 3 In (1 at 2.94, 1 at 2.96 and 1 at 3.14 Å) and 7 Mg at 3.08 to 3.39 Å", "Mg4": "1 Ga at 2.94 Å, 4 In at 2.96 to 3.22 Å and 7 Mg at 3.02 to 3.37 Å [cuboctahedron]", "In1": "8 Mg (6 at 2.96 and 2 at 3.52 Å) and 2 In at 3.12 Å", "In2": "8 Mg at 2.96 to 3.46 Å and 3 In (1 at 3.12, 1 at 3.19 and 1 at 3.28 Å)", "In3": "10 Mg (7 at 2.94 to 3.16 and 3 at 3.60 to 3.74 Å) and 2 In at 3.19 and 3.28 Å", "Ga": "8 Mg at 2.85 to 2.94 Å"}, "shortest_distances_of_other_pairs_Å": {"In–Ga": 3.78}, "lowest_mixture_of_other_formulas": [{"formula": "Mg6In2Ga", "space_group": "P-62m", "share_of_atoms": 0.789, "formation_energy_eV_per_atom": -0.145, "structure_is_from": "Alexandria"}, {"formula": "MgIn", "space_group": "P4/mmm", "share_of_atoms": 0.175, "formation_energy_eV_per_atom": -0.136, "structure_is_from": "the Materials Project"}, {"formula": "MgGa", "space_group": "Cmcm", "share_of_atoms": 0.035, "formation_energy_eV_per_atom": -0.173, "structure_is_by_analogy": true}], "energy_above_that_mixture_meV_per_atom": 76}, "structure": {"cell": {"a": 15.628, "b": 9.787, "c": 5.763, "beta": 104.97}, "sites": [["Mg", "4i", 0.0975, 0, 0.5144], ["Mg", "4i", 0.452, 0, 0.2239], ["Mg", "8j", 0.0975, 0.2581, 0.1455], ["Mg", "8j", 0.1927, 0.2607, 0.7105], ["In", "2a", 0, 0, 0], ["In", "4i", 0.204, 0, 0.058], ["In", "4i", 0.3015, 0, 0.6346], ["Ga", "4h", 0, 0.2503, 0.5]], "relaxed_in": "r²SCAN", "before_relaxation": {"source": "a calculated one from the Alexandria database", "space_group": "C2/m", "cell": {"a": 15.773, "b": 9.955, "c": 5.769, "beta": 106.04}, "sites": [["Mg", "4i", 0.0976, 0, 0.5196], ["Mg", "4i", 0.4527, 0, 0.2196], ["Mg", "8j", 0.0978, 0.2566, 0.1387], ["Mg", "8j", 0.193, 0.2599, 0.7089], ["In", "2a", 0, 0, 0], ["In", "4i", 0.2052, 0, 0.0611], ["In", "4i", 0.3042, 0, 0.6393], ["Ga", "4h", 0, 0.2513, 0.5]]}}, "notes_on_the_results": {"notes": ["No moments survive from a start with parallel spins."]}, "run_times": {"relaxation_and_ground_state": ["The learned potential PET-MAD, first guess at the structure, which DFT may not use (19 atoms): 18 s on 4 vCPUs (AMD EPYC).", "r²SCAN single point (19 atoms, 30 k-points, spin-polarised): 69 s on 4 vCPUs (Intel Xeon).", "r²SCAN single point, 3 runs (19 atoms): from 9 s (80 k-points, spin-polarised, light settings) to 14 s (200 k-points) on 16 vCPUs, summing to 35 s.", "r²SCAN relaxation, 2 runs (19 atoms): 18 s (96 k-points, 6 steps) and 21 s (200 k-points, 5 steps) on 16 vCPUs (AMD EPYC).", "r²SCAN single point with band energies (19 atoms, 112 k-points, bands at 182 k-points): 39 s on 16 vCPUs (Intel Xeon).", "Together these used 36 vCPU-minutes."]}}